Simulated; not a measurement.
{"formula": "Mg4NiGa", "space_group": "C2/c", "property": "relaxed structure and formation energy", "method": {"name": "r²SCAN", "program": "dft", "known_error": "On alloys and other crystals with few anions or none in our tests, it missed measured formation enthalpies by 0.05 eV per atom and volumes by 1.5% on average. Its competing phases and elements may have used any of our builds. Put on one zero, their energies agreed within 0.13 meV per atom in nine of ten, but about one magnetic run in fifty ended in another state."}, "notes": ["A learned potential took the relaxation's first steps, and DFT finished it. No distortion of lower symmetry was looked for, except any that an order of spins or orbitals brings, so the crystal may be unstable against one.", "The hull is built from a list of measured and predicted phases of these elements, in the same method. Most of those were relaxed by a learned potential and then loosely by DFT, which in a few left the potential's cell as it was.", "In our tests the cohesive energies of 22 transition metals missed by 0.4 eV per atom on average, and a compound carries its elements' errors in proportion.", "The states at the Fermi level are averaged over about 0.1 eV.", "A label such as Mg1 counts that element's sites, in the structure's order.", "The formation energy is relative to hcp Mg, ferromagnetic fcc Ni and α-Ga.", "Our list of phases has no other structure of this formula, so none was compared."], "values": {"formation_energy_eV_per_atom": -0.121, "energy_above_hull_meV_per_atom": 71, "cohesive_energy_eV_per_atom": 2.51, "band_gap_eV": 0.0, "states_at_fermi_level_per_eV_per_atom": 0.36, "unenhanced_sommerfeld_coefficient_mJ_per_K2_per_mol_of_atoms": 0.86, "density_g_per_cm3": 3.31, "volume_Å3_per_atom": 18.87, "magnetic_order": "none", "dimensions_of_bonding": 3, "is_polar": false, "nearest_neighbours_Å": {"Ni–Ni": 2.55, "Mg–Ni": 2.56, "Mg–Ga": 2.83}, "neighbours": {"Mg1": "2 Ni at 2.56 and 2.62 Å, 2 Ga at 2.83 and 2.88 Å and 8 Mg at 3.04 to 3.35 Å", "Mg2": "2 Ni at 2.62 and 2.65 Å (58° apart), 3 Ga (1 at 2.92, 1 at 2.94 and 1 at 3.16 Å) and 8 Mg at 3.09 to 3.35 Å", "Ni": "2 Ni at 2.55 Å and 8 Mg (2 at 2.56, 4 at 2.62 and 2 at 2.65 Å)", "Ga": "10 Mg at 2.83 to 3.16 Å"}, "lowest_mixture_of_other_formulas": [{"formula": "MgNiGa", "space_group": "Cmcm", "share_of_atoms": 0.5, "formation_energy_eV_per_atom": -0.383, "structure_is_from": "our own calculations"}, {"formula": "Mg", "share_of_atoms": 0.5}], "energy_above_that_mixture_meV_per_atom": 71}, "structure": {"cell": {"a": 7.858, "b": 12.126, "c": 5.093, "beta": 111.05}, "sites": [["Mg", "8f", 0.1139, 0.1729, 0.0633], ["Mg", "8f", 0.2099, 0.4259, 0.3408], ["Ni", "4e", 0, 0.0029, 0.25], ["Ga", "4e", 0, 0.6302, 0.25]], "relaxed_in": "r²SCAN", "before_relaxation": {"source": "a calculated one from the Alexandria database", "space_group": "C2/c", "cell": {"a": 7.977, "b": 12.148, "c": 5.156, "beta": 111.85}, "sites": [["Mg", "8f", 0.1138, 0.1742, 0.0658], ["Mg", "8f", 0.211, 0.4242, 0.3389], ["Ni", "4e", 0, 0.0026, 0.25], ["Ga", "4e", 0, 0.6283, 0.25]]}}, "notes_on_the_results": {"notes": ["The relaxed crystal is itself among the listed phases, one from Alexandria.", "No lower state came from starting with parallel or opposed spins."]}, "run_times": {"relaxation_and_ground_state": ["The learned potential PET-OMat, first guess at the structure, which DFT may not use (12 atoms): 9 s on 4 vCPUs (AMD EPYC).", "r²SCAN single point, 4 runs (12 atoms): from 9 s (160 k-points, light settings) to 17 s (45 k-points, spin-polarised) on 4 vCPUs (AMD EPYC), summing to 46 s.", "r²SCAN single point, 9 runs: from 10 s (12 atoms, 384 k-points) to 21 s (24 atoms, 96 k-points, spin-polarised, light settings) on 16 vCPUs (AMD EPYC), summing to 2.2 min.", "r²SCAN relaxation, 2 runs (12 atoms): 16 s (175 k-points, 6 steps) and 21 s (384 k-points, 5 steps) on 16 vCPUs (AMD EPYC).", "r²SCAN single point with band energies (12 atoms, 192 k-points, bands at 331 k-points): 20 s on 16 vCPUs (AMD EPYC).", "Together these used 55 vCPU-minutes."]}}